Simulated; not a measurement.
{"conductor": "MoP (WC type)", "space_group": "P-6m2 (187)", "shape": "a free-standing (11-20) film", "atoms_in_the_bare_cut's_repeat": "Mo4P4", "cover_on_the_upper_face": "N", "nominal_thickness_nm_at_r²SCAN's_lattice": 0.65, "series": ["The (11-20) films of MoP (WC type), with N on the upper face", "Covers on the 0.65 nm (11-20) film of MoP (WC type)"], "about": "The ballistic conductance counts the channels that are open along the current, with the atoms at rest. It's the most that this perfect periodic structure could pass, with ideal contacts, and isn't a resistivity: a real line conducts far less once it's longer than a mean free path, and roughness can scatter its surface's states most.", "method": "Plane-wave PAW DFT in VASP, in r²SCAN, PBEsol and RPBE, at 450 eV, with the datasets N, P and Mo_pv, about 13 Å of vacuum and no dipole correction. The structure is r²SCAN's, and in PBEsol and RPBE it's scaled evenly to that method's own bulk volume, without being relaxed again. The self-consistent run, which gives the work function, has a Gaussian smearing of 0.06 eV, and k-points that span 60 Å or more. In its fixed potential we took the bands and their slopes at 1143 k-points in r²SCAN, on a mesh that is 3 times as fine near the Fermi level. Our own script then continued each level linearly across its cell of that mesh, found the chemical potential at 300 K, and averaged the number of open channels over the electrons' energies. The bulk's values are calculated likewise, along the same direction. The nominal thickness is that of a layer that holds the conductor's atoms at the bulk's mean volume for an atom. The adsorption energy is over the bare film and half of a molecule of N2, at 0 K and with no zero-point energy, so a negative one binds. 1 fΩ m² is 10⁻¹⁵ Ω m², and one quantum is 77.5 µS.", "structure_found_by": "It's a flat cut through the crystal. It keeps r²SCAN's bulk lattice along its plane, in the shortest repeat. PBEsol relaxed all its atoms, both as cut and from a shaken start with no symmetry. The shaken one ended no lower, to within 5 meV, so r²SCAN then relaxed the other. Longer repeats and other packings weren't searched, so it needn't be the lowest form, and a real film might reconstruct or break up. One N atom in each repeat was then set on the upper face at 6 places in turn, and the whole film was shaken and relaxed in PBEsol. Those ended up to 1.16 eV apart, and r²SCAN relaxed the lowest, in any symmetry that it nearly had and that cost it no energy. Other coverages, other orders and starts beneath the face weren't tried. The cover has one atom in each repeat of the bare film, or 5.6 per nm². It's perfectly ordered, so it changes the bands but scatters nothing. Its atoms lie 3.2 Å apart, in rows that are 5.6 Å apart and run at 0° to [0001] and 90° to [1-100]. r²SCAN's relaxation has 0.1 eV of smearing, and k-points that span 40 Å or more. With those it also tried a start with parallel moments and one with mixed signs. The cell is 0.030 eV lower with moments, so it was relaxed again with them, and the other methods start from those. Each method's final run also started from larger moments, whose state is taken, with no further relaxation, if it's over 3 meV lower. Another magnetic order may be lower still.", "tests": "Our sums gave free electrons' exact conductance within 1% in one, two and three dimensions, but they can miscount at a node or a small gap, usually upwards, unless the mesh there is very fine. Several metals' bulk conductances are within about 1% of those that a second code, our DFT code, gave by another method, and CoSi's and CuAl2's within 3%. A finer mesh moved most tested bulks' by at most about 1%. In seven films, of Cu, Ru, Mo, NiAl, MoP, CoSi and NbAs, a cutoff of 600 eV, 5 Å more vacuum, denser k-points or a finer mesh for the bands moved r²SCAN's conductance by at most 1.1%, its excess energy by 0.4% and its work function by 0.03 eV (0.7%). ", "lab_check": "The conductance hasn't been checked against measurements. The work functions missed our check, on 24 clean faces of ten elements, in films of 1.5 nm or more, against Derry, Kern and Worth's recommended values (as arXiv:1902.07811 quotes them). On average r²SCAN's were 0.28 eV (5.9%) off, PBEsol's 0.20 eV (4.2%) and RPBE's 0.41 eV (8.7%), mostly too low, where our mark was 5%. Their changes between faces were 38 to 43% off, against a mark of 35%, though about 89% had the right sign.", "doubts": ["Some of these results are doubtful; see the notes after them."], "results": {"r²SCAN": {"ballistic_conductance_along": {"[0001]": {"in_quanta_of_2e2_over_h_per_nm_of_width": 2.61, "per_area_of_the_cross_section_per_fOhm_m2": 0.313, "the_bulk's_per_fOhm_m2": 0.734, "over_the_bulk's": 0.426, "over_the_bare_film's": 0.56, "quanta_with_the_chemical_potential_shifted_by_eV": {"-0.2": 3.58, "-0.1": 3.15, "+0.1": 2.84, "+0.2": 3.04}, "percent_in_the_up_spin": 54, "conductivity_over_the_bulk's_if_all_states_had_one_lifetime": 0.16}, "[1-100]": {"in_quanta_of_2e2_over_h_per_nm_of_width": 2.76, "per_area_of_the_cross_section_per_fOhm_m2": 0.331, "the_bulk's_per_fOhm_m2": 0.593, "over_the_bulk's": 0.557, "over_the_bare_film's": 1.08, "quanta_with_the_chemical_potential_shifted_by_eV": {"-0.2": 2.27, "-0.1": 2.38, "+0.1": 2.3, "+0.2": 1.9}, "percent_in_the_up_spin": 65, "conductivity_over_the_bulk's_if_all_states_had_one_lifetime": 0.214}}, "density_of_states_at_the_chemical_potential_per_eV_and_atom_of_the_conductor": 0.509, "the_bulk's_density_of_states": 0.369, "mean_of_the_two_faces'_work_functions_eV": 4.83, "adsorption_energy_eV_per_atom": -0.48, "moments_in_the_atoms'_spheres_muB": {"least": -0.03, "most": 1.38, "sum": 2.06}}, "PBEsol": {"lengths_scaled_by": 0.993, "ballistic_conductance_along": {"[0001]": {"in_quanta_of_2e2_over_h_per_nm_of_width": 5.34, "per_area_of_the_cross_section_per_fOhm_m2": 0.644, "the_bulk's_per_fOhm_m2": 0.758, "over_the_bulk's": 0.849, "over_the_bare_film's": 0.966, "quanta_with_the_chemical_potential_shifted_by_eV": {"-0.2": 4.56, "-0.1": 5.31, "+0.1": 4.87, "+0.2": 5.08}, "percent_in_the_up_spin": 44, "conductivity_over_the_bulk's_if_all_states_had_one_lifetime": 0.289}, "[1-100]": {"in_quanta_of_2e2_over_h_per_nm_of_width": 3.1, "per_area_of_the_cross_section_per_fOhm_m2": 0.374, "the_bulk's_per_fOhm_m2": 0.62, "over_the_bulk's": 0.603, "over_the_bare_film's": 0.96, "quanta_with_the_chemical_potential_shifted_by_eV": {"-0.2": 3.38, "-0.1": 3.58, "+0.1": 3.23, "+0.2": 3.89}, "percent_in_the_up_spin": 47, "conductivity_over_the_bulk's_if_all_states_had_one_lifetime": 0.198}}, "density_of_states_at_the_chemical_potential_per_eV_and_atom_of_the_conductor": 0.983, "the_bulk's_density_of_states": 0.384, "mean_of_the_two_faces'_work_functions_eV": 4.89, "adsorption_energy_eV_per_atom": -0.55, "moments_in_the_atoms'_spheres_muB": {"least": -0.01, "most": 0.11, "sum": 0.14}}, "RPBE": {"lengths_scaled_by": 1.0061, "ballistic_conductance_along": {"[0001]": {"in_quanta_of_2e2_over_h_per_nm_of_width": 5.34, "per_area_of_the_cross_section_per_fOhm_m2": 0.636, "the_bulk's_per_fOhm_m2": 0.737, "over_the_bulk's": 0.863, "over_the_bare_film's": 0.987, "quanta_with_the_chemical_potential_shifted_by_eV": {"-0.2": 4.46, "-0.1": 5.01, "+0.1": 5.08, "+0.2": 4.65}, "percent_in_the_up_spin": 44, "conductivity_over_the_bulk's_if_all_states_had_one_lifetime": 0.31}, "[1-100]": {"in_quanta_of_2e2_over_h_per_nm_of_width": 3.04, "per_area_of_the_cross_section_per_fOhm_m2": 0.362, "the_bulk's_per_fOhm_m2": 0.597, "over_the_bulk's": 0.607, "over_the_bare_film's": 1.0, "quanta_with_the_chemical_potential_shifted_by_eV": {"-0.2": 3.27, "-0.1": 3.29, "+0.1": 3.15, "+0.2": 3.62}, "percent_in_the_up_spin": 45, "conductivity_over_the_bulk's_if_all_states_had_one_lifetime": 0.201}}, "density_of_states_at_the_chemical_potential_per_eV_and_atom_of_the_conductor": 1.01, "the_bulk's_density_of_states": 0.408, "mean_of_the_two_faces'_work_functions_eV": 4.73, "adsorption_energy_eV_per_atom": -0.11, "moments_in_the_atoms'_spheres_muB": {"least": -0.03, "most": 0.2, "sum": 0.21}}, "PBEsol+SOC": {"no_result": "It's magnetic in PBEsol, and we added spin–orbit coupling only where there are no moments."}}, "agreement_on_the_conductance_per_area": {"[0001]": {"range_across_methods_as_percent_of_their_mean": 62, "it_is": "below the bulk's in every method"}, "[1-100]": {"range_across_methods_as_percent_of_their_mean": 12, "it_is": "below the bulk's in every method"}}, "inside_the_film": {"about": "In r²SCAN. The shares of the conductance along [0001] weigh each state by its projections on the atoms' spheres, which favour d orbitals.", "layers": 4, "spacings_of_the_top_layers_in_the_bulk_and_here_A": [[1.618, 1.695], [1.618, 1.645], [1.618, 1.562]], "the_cover": {"atoms_per_nm2": 5.6, "height_over_the_conductor's_highest_atom_A": 0.42, "bonds_within_1.25_times_its_shortest_A": {"P": [1.74], "Mo": [1.99, 1.99]}, "percent_of_the_conductance": 2.6}, "percent_of_the_conductance_by_layer_from_the_top": [["MoP", 24.8], ["MoP", 20.5], ["MoP", 20.8], ["MoP", 31.4]]}, "structure_in_r²SCAN": {"repeat_A": [[3.1801, 0.0, 0.0], [0.0, 5.6048, 0.0]], "currents'_directions": {"[0001]": [1.0, 0.0, 0.0], "[1-100]": [0.0, 1.0, 0.0]}, "atoms_A": [["P", 1.605, 4.745, 7.429], ["Mo", 0.015, 2.956, 7.81], ["P", 1.605, 1.835, 9.198], ["Mo", 0.015, 0.003, 9.165], ["P", 1.605, 4.644, 10.799], ["Mo", 0.015, 2.733, 10.855], ["P", 1.605, 2.453, 12.891], ["Mo", 0.015, 0.48, 12.153], ["N", 1.605, 0.762, 13.314]], "their_moments_muB": [0.04, 1.35, -0.03, 0.2, -0.01, 0.03, -0.01, 0.36, 0.0]}, "notes_on_the_results": {"doubts": ["It has moments in r²SCAN, unlike the bulk in these runs. r²SCAN tends to overestimate a metal's moments, so they may be too large or spurious.", "The methods differ by over half on the largest moment, which is part of their spread."]}, "run_times": ["r²SCAN relaxation of a bulk crystal, in VASP, 2 runs (2 atoms): 23 to 80 s each on 16 vCPUs (AMD EPYC).", "r²SCAN bands of a bulk crystal, in VASP (2 atoms): 307 s on 16 vCPUs (AMD EPYC).", "PBEsol relaxation of a bulk crystal, in VASP, 2 runs (2 atoms): 12 to 25 s each on 16 vCPUs (AMD EPYC).", "PBEsol bands of a bulk crystal, in VASP (2 atoms): 85 s on 16 vCPUs (Intel Xeon).", "RPBE relaxation of a bulk crystal, in VASP, 2 runs (2 atoms): 9 to 28 s each on 16 vCPUs (AMD EPYC).", "RPBE bands of a bulk crystal, in VASP (2 atoms): 112 s on 16 vCPUs (AMD EPYC).", "PBEsol bands with spin–orbit coupling of a bulk crystal, in VASP (2 atoms): 344 s on 16 vCPUs (AMD EPYC).", "PBEsol relaxation of a film, in VASP, 9 runs (8 to 9 atoms): 46 to 1,018 s each on 16 vCPUs (AMD EPYC, Intel Xeon).", "r²SCAN relaxation of a film, in VASP, 3 runs (8 to 9 atoms): 494 to 972 s each on 16 vCPUs (AMD EPYC, Intel Xeon).", "r²SCAN single point of a film, in VASP, 6 runs (8 to 9 atoms): 269 to 2,718 s each on 16 vCPUs (AMD EPYC, Intel Xeon).", "r²SCAN bands of a film, in VASP, 2 runs (8 to 9 atoms): 3,081 to 8,774 s each on 16 vCPUs (Intel Xeon).", "r²SCAN single point of a bulk crystal, in VASP (2 atoms): 235 s on 16 vCPUs (AMD EPYC).", "PBEsol bands of a film, in VASP, 2 runs (8 to 9 atoms): 1,788 to 3,623 s each on 16 vCPUs (AMD EPYC).", "PBEsol single point of a bulk crystal, in VASP (2 atoms): 44 s on 16 vCPUs (Intel Xeon).", "RPBE bands of a film, in VASP, 2 runs (8 to 9 atoms): 1,386 to 6,142 s each on 16 vCPUs (AMD EPYC).", "RPBE single point of a bulk crystal, in VASP (2 atoms): 84 s on 16 vCPUs (Intel Xeon).", "PBEsol bands with spin–orbit coupling of a film, in VASP (8 atoms): 10,921 s on 16 vCPUs (Intel Xeon).", "r²SCAN relaxation of a film, in VASP, which ended unfinished (9 atoms): 1,651 s on 16 vCPUs (AMD EPYC).", "r²SCAN relaxation of a molecule, in VASP, 2 runs (2 atoms): 21 to 35 s each on 16 vCPUs (AMD EPYC).", "r²SCAN single point of a molecule, in VASP (2 atoms): 20 s on 16 vCPUs (AMD EPYC).", "PBEsol single point of a film, in VASP, 2 runs (8 to 9 atoms): 112 to 274 s each on 16 vCPUs (AMD EPYC, Intel Xeon).", "PBEsol relaxation of a molecule, in VASP, 2 runs (2 atoms): 8 to 25 s each on 16 vCPUs (AMD EPYC, Intel Xeon).", "PBEsol single point of a molecule, in VASP (2 atoms): 11 s on 16 vCPUs (AMD EPYC).", "RPBE single point of a film, in VASP, 2 runs (8 to 9 atoms): 139 to 291 s each on 16 vCPUs (AMD EPYC).", "RPBE relaxation of a molecule, in VASP, 2 runs (2 atoms): 7 to 18 s each on 16 vCPUs (AMD EPYC, Intel Xeon).", "RPBE single point of a molecule, in VASP (2 atoms): 19 s on 16 vCPUs (AMD EPYC)."]}